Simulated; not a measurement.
{"formula": "Cr3GaC", "space_group": "Pm-3m", "property": "relaxed structure and formation energy", "method": {"name": "r²SCAN", "program": "dft", "known_error": "On magnetic metals in our tests, it missed measured formation enthalpies by 0.08 eV per atom and volumes by 2% on average. Its competing phases and elements may have used one too. Put on one zero, their energies agreed within 0.13 meV per atom in nine of ten, but about one magnetic run in fifty ended in another state."}, "notes": ["A learned potential took the relaxation's first steps, and DFT finished it. No distortion of lower symmetry was looked for, except any that an order of spins or orbitals brings, so the crystal may be unstable against one.", "The hull is built from a list of measured and predicted phases of these elements, in the same method. Most of those were relaxed by a learned potential and then loosely by DFT, which in a few left the potential's cell as it was.", "In our tests the cohesive energies of 22 transition metals missed by 0.4 eV per atom on average, and a compound carries its elements' errors in proportion.", "The states at the Fermi level are averaged over about 0.1 eV.", "Our list of phases has no other structure of this formula, so none was compared.", "r²SCAN puts the magnetic metals Cr, Fe and Co too low in energy beside many of their compounds, so one that has been made can seem unstable, most of all where that element is among its competing phases. In our tests, the formation energies of CoSb, Co₂P, Zr₂Co, HfCo₂, FeGe, FeSi and Cr₃Si lay about 0.1 to 0.2 eV per atom above measured ones, but those of Pt's alloys with Cr or Fe (CrPt₃, FePt, FePt₃ and Fe₃Pt) lay about as far below.", "r²SCAN can give a metal moments that are too large, or that the real one lacks, and can choose the wrong order."], "structure": {"cell": {"a": 3.952}, "sites": [["Cr", "3c", 0, 0.5, 0.5], ["Ga", "1a", 0, 0, 0], ["C", "1b", 0.5, 0.5, 0.5]], "relaxed_in": "r²SCAN", "before_relaxation": {"source": "a calculated one from the Alexandria database", "space_group": "Pm-3m", "cell": {"a": 3.858}, "sites": [["Cr", "3c", 0, 0.5, 0.5], ["Ga", "1a", 0, 0, 0], ["C", "1b", 0.5, 0.5, 0.5]]}}, "values": {"formation_energy_eV_per_atom": -0.003, "energy_above_hull_meV_per_atom": 81, "cohesive_energy_eV_per_atom": 4.19, "band_gap_eV": 0.0, "states_at_fermi_level_per_eV_per_atom": 0.41, "unenhanced_sommerfeld_coefficient_mJ_per_K2_per_mol_of_atoms": 0.97, "density_g_per_cm3": 6.4, "volume_Å3_per_atom": 12.34, "magnetic_order": "ferromagnetic", "kind_of_order_is_decided_in_this_method": true, "net_moment_μB_per_formula_unit": 7.38, "dimensions_of_bonding": 3, "is_polar": false, "nearest_neighbours_Å": {"Cr–C": 1.98, "Cr–Ga": 2.79}, "neighbours": {"Cr": "2 C at 1.98 Å (180° apart), 8 Cr at 2.79 Å and 4 Ga at 2.79 Å", "Ga": "12 Cr at 2.79 Å [cuboctahedron]", "C": "6 Cr at 1.98 Å [CCr₆ octahedron]"}, "shortest_distances_of_other_pairs_Å": {"Ga–Ga": 3.95}, "lowest_mixture_of_other_formulas": [{"formula": "Cr2GaC", "space_group": "P6_3/mmc", "share_of_atoms": 0.8, "formation_energy_eV_per_atom": -0.105, "structure_is_from": "the Materials Project"}, {"formula": "Cr", "share_of_atoms": 0.2}], "energy_above_that_mixture_meV_per_atom": 81}, "notes_on_the_results": {"notes": ["The formation energy is relative to antiferromagnetic bcc Cr, α-Ga and graphite."]}, "run_times": {"relaxation_and_ground_state": ["The learned potential PET-OMat, first guess at the structure, which DFT may not use (5 atoms): 10 s on 4 vCPUs (AMD EPYC).", "r²SCAN single point, 15 runs: from 3 s (5 atoms, 686 k-points, light settings) to 2.6 min (10 atoms, 1,024 k-points, spin-polarised) on 4 vCPUs, summing to 5.0 min.", "r²SCAN single point, 2 runs (spin-polarised): 6 s (10 atoms, 9×9×9 k-mesh) and 13 s (20 atoms, 512 k-points) on 16 vCPUs (AMD EPYC).", "r²SCAN relaxation, 2 runs (5 atoms, spin-polarised): 16 s (686 k-points, 7 steps) and 29 s (2,048 k-points, 5 steps) on 4 vCPUs (Intel Xeon).", "r²SCAN relaxation, 3 runs (10 atoms, spin-polarised): from 9 s (294 k-points, 6 steps) to 17 s (294 k-points, 8 steps) on 16 vCPUs, summing to 35 s.", "r²SCAN relaxation (20 atoms, 200 k-points, spin-polarised, 6 steps): 4 s on one H100 GPU.", "r²SCAN single point with band energies (5 atoms, 2,048 k-points, bands at 140 k-points, spin-polarised): 7 s on 4 vCPUs (AMD EPYC 9R45).", "Together these used 39 vCPU-minutes and 4 s of an H100."]}}